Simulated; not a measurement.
{"formula": "Cd2GeAs4", "space_group": "Pnma", "property": "phonon-limited carrier mobility", "of": {"carriers": "electrons"}, "method": {"name": "An attempt at the Boltzmann equation with all phonons and electron–phonon matrix elements in PBEsol at the structure given", "program": "ABINIT 10.8.3"}, "caution": "Some of these results are doubtful; see the notes after them.", "values": {"drift_mobility_300K_cm2_per_V_s": null}, "structure": {"cell": {"a": 7.293, "b": 7.466, "c": 12.738}, "sites": [["Cd", "8d", 0.0948, 0.0211, 0.1298], ["Ge", "4c", 0.4184, 0.25, 0.9184], ["As", "4c", 0.0944, 0.25, 0.9621], ["As", "4c", 0.1103, 0.25, 0.4219], ["As", "8d", 0.044, 0.5108, 0.675]], "relaxed_in": "r²SCAN", "starting_structure": "a measured one from the Crystallography Open Database"}, "ground_state": {"method": "r²SCAN", "program": "our DFT code", "energy_above_hull_meV_per_atom": 2, "magnetic_order": "none"}, "notes_on_the_results": {"notes": ["No value is given, since we calculate the scattering in PBEsol, in which this crystal's valence and conduction bands overlap or lie under 0.1 eV apart, or else meet once spin–orbit coupling is added.", "The remaining notes are on the crystal's structure and ground state.", "In r²SCAN, a gap as narrow as this crystal's is often half the real one, or less."], "on_the_method": {"known_error": "It leaves out defects, dopants, polarons and two-phonon scattering, and our tests, in which ten mobilities came out 0.7 to 3.2 times those measured, had no run that failed a check, as this one did."}}, "run_times": {"this_property": ["ABINIT, PBEsol search for band valleys with its ground state (28 atoms): 64 min on 32 vCPUs (AMD EPYC)."]}}